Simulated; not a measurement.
{"formula": "Sr2CuNpS5", "space_group": "Cmc2_1", "property": "electric field gradients and quadrupole couplings", "method": {"name": "r²SCAN", "program": "dft", "known_error": "In our tests on 74 crystals, none a known magnet or with a U, 83 quadrupole couplings lay typically 10% from the measured ones, but small ones can be far off, and in four salts with nearly degenerate d orbitals Fe's Mössbauer splittings were mostly 1.6 to 3 times too large."}, "notes": ["The gradients are for atoms at rest. Vzz is the tensor's principal value of largest size. A coupling is the size of eQVzz/h, for the isotope's tabulated quadrupole moment Q (Stone, IAEA, INDC(NDS)-0833, 2021). A site's number counts its element's sites in the structure's order.", "Spin–orbit coupling is left out, which can move the gradients at and beside Np. In our tests it moved some heavy elements' by next to nothing, and Bi's in Bi₂Se₃ by over half.", "The gradients are those of the magnetic state, whose order, uneven filling of the orbitals or slight distortion can give a site a gradient or an asymmetry that the structure's symmetry forbids. Where it makes a site's atoms differ, the largest is given. An NQR line leaves out the hyperfine field of that order, which would split it.", "The remaining notes are on the crystal's structure and ground state.", "A partly filled 5f shell has several states in r²SCAN, and a calculation can end in one that is up to 0.1 eV per atom above the lowest, with another gap and another ranking of the magnetic orders.", "The ground state's moments on neptunium are the spins alone, without the orbital moments that spin–orbit coupling brings. The real moments on neptunium, and their order, may be quite different, or they may vanish.", "r²SCAN puts the filled 5f levels of neptunium too high and the empty ones too low, so the real gap may be much wider than r²SCAN's.", "With spin–orbit coupling a gap in r²SCAN is usually too narrow, so it needn't be nearer the real one than the gap without.", "r²SCAN can choose the wrong magnetic order, or give one to a crystal that really has none."], "values": {"sites": {"Sr1": {"Vzz_1e21_V_per_m2": 5.37, "asymmetry": 0.55, "isotope": "87Sr", "quadrupole_coupling_size_MHz": 39.6, "highest_NQR_line_MHz": 6.43}, "Sr2": {"Vzz_1e21_V_per_m2": 4.66, "asymmetry": 0.11, "isotope": "87Sr", "quadrupole_coupling_size_MHz": 34.4, "highest_NQR_line_MHz": 5.72}, "Cu": {"Vzz_1e21_V_per_m2": -2.12, "asymmetry": 0.73, "Vzz_axis": "at 16° to its shortest bond (to S)", "isotope": "63Cu", "quadrupole_coupling_size_MHz": 11.3, "highest_NQR_line_MHz": 6.11}, "Np": {"Vzz_1e21_V_per_m2": null}, "S1": {"Vzz_1e21_V_per_m2": -4.78, "asymmetry": 0.05, "isotope": "33S", "quadrupole_coupling_size_MHz": 8.03, "highest_NQR_line_MHz": 4.01}, "S2": {"Vzz_1e21_V_per_m2": -1.34, "asymmetry": 0.07, "isotope": "33S", "quadrupole_coupling_size_MHz": 2.25, "highest_NQR_line_MHz": 1.13}, "S3": {"Vzz_1e21_V_per_m2": 2.53, "asymmetry": 0.19, "isotope": "33S", "quadrupole_coupling_size_MHz": 4.24, "highest_NQR_line_MHz": 2.14}, "S4": {"Vzz_1e21_V_per_m2": 0.92, "asymmetry": 0.56, "isotope": "33S", "quadrupole_coupling_size_MHz": 1.54, "highest_NQR_line_MHz": 0.807}, "S5": {"Vzz_1e21_V_per_m2": 7.08, "asymmetry": 0.19, "isotope": "33S", "quadrupole_coupling_size_MHz": 11.9, "highest_NQR_line_MHz": 5.98}}}, "structure": {"cell": {"a": 4.006, "b": 17.054, "c": 12.376}, "sites": [["Sr", "4a", 0, 0.1111, 0], ["Sr", "4a", 0, 0.1173, 0.3608], ["Cu", "4a", 0, 0.4351, 0.2643], ["Np", "4a", 0, 0.1992, 0.6702], ["S", "4a", 0, 0.0491, 0.6729], ["S", "4a", 0, 0.2968, 0.0243], ["S", "4a", 0, 0.3035, 0.318], ["S", "4a", 0, 0.3511, 0.6785], ["S", "4a", 0, 0.501, 0.4218]], "relaxed_in": "r²SCAN", "starting_structure": "a calculated one from the Alexandria database"}, "ground_state": {"method": "r²SCAN", "program": "dft", "energy_above_hull_meV_per_atom": 45, "magnetic_order": "antiferromagnetic"}, "notes_on_the_results": {"notes": ["In 10²¹ V/m², Vzz comes out as +14.5 (asymmetry 0.49) at Np. That isn't given as a value, since the f shell may be partly filled, and this calculation can't be relied on for which of its orbitals are filled.", "By Löwdin's projections, Cu's d orbitals hold 9.65 electrons, and dxy + dx²−y² − (dxz + dyz)/2 − dz² is −0.04, with z along the axis of Vzz. These counts move charge from anions to cations, so they compare only between sites with like neighbours, and to about 0.03 electron. A positive imbalance makes Vzz more positive, but uneven p orbitals, which aren't counted, often outweigh it."]}, "run_times": {"this_property": ["r²SCAN single point with electric field gradients, 3 runs (18 atoms, 120 k-points, spin-polarised): 3.7 to 7.5 min each on 16 vCPUs (Intel Xeon), summing to 15 min.", "r²SCAN single point (18 atoms, 120 k-points, spin-polarised): 2.9 min on 16 vCPUs (Intel Xeon).", "Together these used 4.7 vCPU-hours."]}}